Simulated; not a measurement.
{"formula": "LaBiMn2O6", "space_group": "Pmc2_1", "property": "orbital make-up of the electronic states", "method": {"name": "r²SCAN+U (U = 1.7 eV on Mn), with Löwdin's projections of the states", "program": "our DFT code", "known_error": "In our tests on eleven compounds of Cr to Ni, VASP's U, which acts on other orbitals than our DFT code's, gave the d states 1 to 9 points more of the valence edge, in one made the lowest empty state another band's, and moved the d states' centre up by up to 0.4 eV and the anion's p down by up to 0.6 in the five where those were compared, while another choice of orbitals often changes a share by 10 to 60% of itself."}, "notes": ["Our DFT code projects the states on free atoms' orbitals, made orthogonal by Löwdin's method, and our own script averages over energy, so counts and shares are approximate.", "A shell's centre is the mean energy of the middle 80% of its filled states, over all its element's atoms, and its marks are the means around their 10% and 90% points. Its count includes its share of the bonds, so a formally empty shell has one too.", "What a shell has below the lowest energy that is counted, as in the 2s bands of N, O and F, is left out, so its count can be short.", "Energies are from the valence-band top, and states are counted down to −12 eV, or −17 for Bi 6s. A shell may have gaps between its marks, so its centre is a mean and needn't be a level. Weight in a distant band can pull a mark far out, and the centre too.", "The U lowers the filled states of the shell that it acts on and raises the empty ones, so these figures depend on its size.", "The shares of the highest filled and the lowest empty state are means over any states that are degenerate with them. Those within 0.3 eV can differ, since a flatter band nearby can outweigh that state.", "The rest of the states lies in shells that aren't named, such as most elements' outer s, or in no orbital, as between the atoms. Most metals' empty p shells aren't projected on, so their neighbours' counts and shares take in part of that weight.", "The d shell of La is wide enough to take in part of the neighbours' states, so its weight in the filled states can be too high.", "The f shell of La is empty in the free atom, so its count is mixed in from other states, and its weight in the filled states depends much on the projection.", "These states are calculated without spin–orbit coupling, which would split Bi 6p.", "The remaining notes are on the crystal's structure and ground state.", "In our tests on oxides, the gap in r²SCAN with a U missed measured ones by 0.5 eV on average, and was about as often too wide as too narrow.", "r²SCAN+U can choose the wrong magnetic order, or give one to a crystal that really has none."], "caution": "The crystal's structure or ground state is in some doubt; see the notes after the results.", "structure": {"cell": {"a": 7.655, "b": 5.497, "c": 5.834}, "sites": [["La", "2a", 0, 0.2396, 0], ["Bi", "2b", 0.5, 0.2589, 0.1255], ["Mn", "4c", 0.2519, 0.249, 0.5573], ["O", "2a", 0, 0.3286, 0.5736], ["O", "2b", 0.5, 0.1553, 0.5265], ["O", "4c", 0.2095, 0.0315, 0.2444], ["O", "4c", 0.2937, 0.4675, 0.8707]], "relaxed_in": "r²SCAN+U (U = 1.7 eV on Mn)", "starting_structure": "a calculated one from the Alexandria database"}, "values": {"filled_shells": {"La 5d": {"electrons_per_atom": 1.2, "centre_eV": -4.07, "lower_mark_eV": -6.0, "upper_mark_eV": -2.2}, "La 4f": {"electrons_per_atom": 0.2, "centre_eV": -3.07, "lower_mark_eV": -5.3, "upper_mark_eV": -1.7}, "Bi 6s": {"electrons_per_atom": 1.8, "centre_eV": -9.45, "lower_mark_eV": -11.0, "upper_mark_eV": -1.9}, "Bi 6p": {"electrons_per_atom": 1.3, "centre_eV": -4.86, "lower_mark_eV": -6.4, "upper_mark_eV": -2.7}, "Mn 3d": {"electrons_per_atom": 4.9, "centre_eV": -4.16, "lower_mark_eV": -6.2, "upper_mark_eV": -1.5}, "O 2p": {"electrons_per_atom": 5.0, "centre_eV": -3.69, "lower_mark_eV": -6.0, "upper_mark_eV": -1.8}}, "shares_within_0.3_eV_of_the_valence_band_top_percent": {"O 2p": 51, "Mn 3d": 41, "La 5d": 1, "Bi 6p": 1, "the rest": 6}, "shares_within_0.3_eV_of_the_conduction_band_bottom_percent": {"Mn 3d": 58, "O 2p": 29, "La 5d": 1, "Bi 6p": 1, "the rest": 10}, "shares_of_the_highest_filled_state_percent": {"O 2p": 50, "Mn 3d": 41, "Bi 6p": 1, "La 4f": 1, "the rest": 7}, "shares_of_the_lowest_empty_state_percent": {"Mn 3d": 62, "O 2p": 25, "La 5d": 2, "the rest": 11}, "other_spins_edge_below_the_valence_band_top_eV": 1.29, "other_spins_edge_above_the_conduction_band_bottom_eV": 2.24, "top_and_bottom_have_opposite_spins": false}, "ground_state": {"method": "r²SCAN+U", "program": "our DFT code", "energy_above_hull_meV_per_atom": 21, "magnetic_order": "ferromagnetic"}, "notes_on_the_results": {"notes": ["The remaining notes are on the crystal's structure and ground state.", "The gap depends on the magnetic order: on the k-points of the final runs in r²SCAN+U, an order with opposed spins at +9.6 meV per Mn has a gap about 1.1 eV wider than the given order's.", "The electrons with a U may settle in several states, and this is the lowest that a search found in this cell."]}, "run_times": {"this_property": ["Our DFT code, r²SCAN+U single point with density of states (20 atoms, 120 k-points, 800-point k-mesh for the density of states, spin-polarised): 2.4 min on 16 vCPUs (AMD EPYC)."]}}